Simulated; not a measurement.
{"formula": "Al2(Se2O5)(SeO3)2", "space_group": "Pc", "property": "electric field gradients and quadrupole couplings", "method": {"name": "r²SCAN", "program": "dft", "known_error": "In our tests on 74 crystals, 83 quadrupole couplings of various elements lay typically 10% from the measured ones, and within 25% four times in five, though small ones can be far off."}, "notes": ["The gradients are for atoms at rest. Vzz is the tensor's principal value of largest size. A coupling is the size of eQVzz/h, for the isotope's tabulated quadrupole moment Q (Stone, IAEA, INDC(NDS)-0833, 2021). A site's number counts its element's sites in the structure's order.", "The remaining notes are on the crystal's structure and ground state.", "The gap in r²SCAN is typically 20 to 30% too narrow, by our tests."], "structure": {"cell": {"a": 6.903, "b": 7.195, "c": 9.245, "beta": 99.07}, "sites": [["Al", "2a", 0, 0.2393, 0], ["Al", "2a", 0.3867, 0.254, 0.2319], ["Se", "2a", 0.0221, 0.4078, 0.7069], ["Se", "2a", 0.3152, 0.1232, 0.5393], ["Se", "2a", 0.5665, 0.3951, 0.941], ["Se", "2a", 0.8159, 0.1036, 0.2855], ["O", "2a", 0.1022, 0.2484, 0.5793], ["O", "2a", 0.1391, 0.3917, 0.1614], ["O", "2a", 0.156, 0.3643, 0.8697], ["O", "2a", 0.2409, 0.1217, 0.3598], ["O", "2a", 0.2406, 0.0998, 0.074], ["O", "2a", 0.4928, 0.3848, 0.3968], ["O", "2a", 0.5246, 0.3988, 0.1173], ["O", "2a", 0.57, 0.064, 0.261], ["O", "2a", 0.8151, 0.4325, 0.9654], ["O", "2a", 0.852, 0.1004, 0.1083], ["O", "2a", 0.8923, 0.1152, 0.8323]], "relaxed_in": "r²SCAN", "starting_structure": "a guess, made by putting other elements into another crystal's structure, and relaxing or resizing it with learned potentials"}, "values": {"sites": {"Al1": {"Vzz_1e21_V_per_m2": -0.62, "asymmetry": 0.57, "Vzz_axis": "at 18° to its shortest bond (to O)", "isotope": "27Al", "quadrupole_coupling_size_MHz": 2.21, "highest_NQR_line_MHz": 0.629}, "Al2": {"Vzz_1e21_V_per_m2": -0.55, "asymmetry": 0.71, "Vzz_axis": "towards a neighbouring O", "isotope": "27Al", "quadrupole_coupling_size_MHz": 1.94, "highest_NQR_line_MHz": 0.539}, "Se1": {"Vzz_1e21_V_per_m2": -37.9, "asymmetry": 0.29}, "Se2": {"Vzz_1e21_V_per_m2": -36.7, "asymmetry": 0.27}, "Se3": {"Vzz_1e21_V_per_m2": -34.4, "asymmetry": 0.03}, "Se4": {"Vzz_1e21_V_per_m2": -34.7, "asymmetry": 0.03}, "O1": {"Vzz_1e21_V_per_m2": 18.2, "asymmetry": 0.41, "isotope": "17O", "quadrupole_coupling_size_MHz": 11.3, "highest_NQR_line_MHz": 3.28}, "O2": {"Vzz_1e21_V_per_m2": 13.6, "asymmetry": 0.37, "isotope": "17O", "quadrupole_coupling_size_MHz": 8.4, "highest_NQR_line_MHz": 2.46}, "O3": {"Vzz_1e21_V_per_m2": 14.4, "asymmetry": 0.2, "isotope": "17O", "quadrupole_coupling_size_MHz": 8.88, "highest_NQR_line_MHz": 2.64}, "O4": {"Vzz_1e21_V_per_m2": 14.9, "asymmetry": 0.17, "isotope": "17O", "quadrupole_coupling_size_MHz": 9.24, "highest_NQR_line_MHz": 2.76}, "O5": {"Vzz_1e21_V_per_m2": 13.7, "asymmetry": 0.39, "isotope": "17O", "quadrupole_coupling_size_MHz": 8.48, "highest_NQR_line_MHz": 2.48}, "O6": {"Vzz_1e21_V_per_m2": 14.7, "asymmetry": 0.26, "isotope": "17O", "quadrupole_coupling_size_MHz": 9.09, "highest_NQR_line_MHz": 2.69}, "O7": {"Vzz_1e21_V_per_m2": 14.7, "asymmetry": 0.19, "isotope": "17O", "quadrupole_coupling_size_MHz": 9.1, "highest_NQR_line_MHz": 2.71}, "O8": {"Vzz_1e21_V_per_m2": 13.9, "asymmetry": 0.21, "isotope": "17O", "quadrupole_coupling_size_MHz": 8.58, "highest_NQR_line_MHz": 2.55}, "O9": {"Vzz_1e21_V_per_m2": 13.9, "asymmetry": 0.13, "isotope": "17O", "quadrupole_coupling_size_MHz": 8.62, "highest_NQR_line_MHz": 2.58}, "O10": {"Vzz_1e21_V_per_m2": 14.3, "asymmetry": 0.21, "isotope": "17O", "quadrupole_coupling_size_MHz": 8.85, "highest_NQR_line_MHz": 2.63}, "O11": {"Vzz_1e21_V_per_m2": 14.6, "asymmetry": 0.32, "isotope": "17O", "quadrupole_coupling_size_MHz": 9.07, "highest_NQR_line_MHz": 2.67}}}, "ground_state": {"method": "r²SCAN", "program": "dft", "energy_above_hull_meV_per_atom": 0, "magnetic_order": "none"}, "notes_on_the_results": {"notes": ["By Löwdin's projections, Al1's p orbital along the axis of Vzz holds 0.44 electrons, and the two across it 0.43 each on average; Al2's p orbital along the axis of Vzz holds 0.44 electrons, and the two across it 0.43 each on average. These counts move charge from anions to cations, so they compare only between sites with like neighbours, and to about 0.03 electron. In our tests an imbalance of under 0.2 electron followed the gradient poorly."]}, "run_times": {"this_property": ["r²SCAN single point with electric field gradients (34 atoms, 90 k-points): 32 s on 16 vCPUs (AMD EPYC).", "r²SCAN single point (34 atoms, 90 k-points): 41 s on 16 vCPUs (AMD EPYC).", "Together these used 19 vCPU-minutes."]}}